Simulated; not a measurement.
{"step": "Zr(CH3)Cp2* → Zr(CH3)(Cp)* + (Cp)*", "abbreviations": {"Cp": "cyclopentadienyl, C5H5"}, "face": "ZrSi₂(021)", "about": "Part of a network of reactions for the thermal atomic layer deposition of ZrSi2 on itself. The slab was cut from the crystal at rev-vdW-DF2's lattice (a = 3.698, b = 14.789, c = 3.674 Å), and is 8.9 Å thick, with its lowest 56% of atoms held and Si outermost. In rev-vdW-DF2 it had the lowest surface energy, by only 2.8%, of 36 endings of 9 low-index faces that aren't polar, each in its smallest cell, at chemical potentials midway between those of the film's equilibria with its two neighbouring solids. In rev-vdW-DF2's tests of this slab with Cl, CO and an adatom, a finer k-mesh than the energies' moved an energy of adsorption by up to 0.02 eV (1.3%), a wider cell (where the site was the same) by 0.03 eV (2.3%), and more held layers by 0.10 eV (7.1%), where the percentages are of those energies' mean size. By rev-vdW-DF2's static energies this ending would take up more Si even at the film's Si-poor limit, so a lone fragment here binds to a face that would probably be partly covered.", "method": "Plane-wave PAW DFT in our DFT code. rev-vdW-DF2 made the structures and vibrations, from starts that learned potentials proposed, and r²SCAN+rVV10, optB88-vdW and RPBE are single points on those structures. optB88-vdW is close kin to rev-vdW-DF2, so their agreement shows little, and RPBE has no dispersion, so it binds large fragments too weakly. A star marks what is adsorbed. Each fragment is alone in its cell on a clean face, where a film that grows is crowded and rough. Energies are electronic, with no zero-point energy unless they say so. The slab is Zr30Si60, with its lowest 50 atoms held, in a cell of 1.53 nm² by 27.5 Å, with a dipole correction. Its k-mesh is 2×2 shifted for structures and 2×2 shifted for energies, which are extrapolated from a Gaussian smearing of 0.2 eV. Each energy had a search for lower electronic states. rev-vdW-DF2's also tested for a magnet, and the other methods have spin only where it found one. Wavenumbers are with the slab held still, so by the reduced mass the stretch of a bond to one of its atoms is too low, by up to about half where that atom is much the lighter. Reactants and products are each at their lowest found, and apart, from runs that aren't among those timed here. Atoms count as bonded within 1.22 times the sum of their covalent radii plus 0.1 Å, and hollows of different stacking aren't told apart.", "search": "The learned potential PET-MAD began 32 scans, and refined the lowest, which it also tried at 24 other places. Another learned potential climbed from 32 copies of the lowest tops. DFT tried 4 of the lowest paths, and a lower one may exist. Moves between sites and conformers are taken to be faster than the step. One calculator jumped between all these structures, which is the likely cause of any warning on its trajectory's energy.", "known_errors": ["Against 15 barriers of small molecules on Ru, Rh, Ir and NiAl, derived from measurements (three are those of functionals that match molecular beams, one of them RPBE), the mean absolute error was 0.41 eV (46% of the mean size) in rev-vdW-DF2, 0.50 (55%) in r²SCAN+rVV10, 0.35 (39%) in optB88-vdW and 0.16 (18%) in RPBE. On average rev-vdW-DF2 put the 7 from the gas 0.56 eV (77%) too low, the 5 splittings on the surface 0.29 eV (31%) too low and the 3 recombinations 0.28 eV (22%) too high. In rev-vdW-DF2, 29 differences between them of over 0.2 eV (0.87 on average) were 58% off, and 86% had the right sign. So rev-vdW-DF2 missed our pass mark (0.2 eV and 25%, with differences under 50% off and 85% right in sign). RPBE met it. Trends between faces are barely tested. No measured case had a halogen, a precursor or a large ligand, or was on Mo or a silicide.", "In all 26 whole reactions that were checked against tabulated enthalpies (of metal halides, carbonyls and RuO₄), all four methods put the way from the gaseous precursor to the film too far uphill, by a mean 1.6 to 1.9 eV a molecule (47% to 57% of the mean size). Their spread doesn't show this error, and how it's shared among the steps is unknown.", "A random 162 steps were searched again on PET-MAD alone, about three times as hard and from another seed. In rev-vdW-DF2 its top was over 0.1 eV lower (about 14% of a typical barrier) in 24, and that much higher in 11. Only 10 of the lower ones were converged saddles that lead to the products, and those were at most 0.5 eV lower.", "As a test of the program alone, VASP made r²SCAN+rVV10 single points on the same structures for 1099 steps of smaller fragments without spin. Its barriers differed from our DFT code's by a mean 0.004 eV (0.6% of their mean size), and by at most 0.03."], "outcome": "The top is a saddle that was converged on DFT's forces, with a negative curvature along its mode. DFT relaxations from its two sides gave the structures before and after it. Those could stop at 0.05 eV/Å, so either may be a shelf and no true minimum. It's the highest point of a path of several stages, not all of which DFT followed.", "top_above_the_reactants_eV": {"rev-vdW-DF2": 0.78, "r²SCAN+rVV10": 0.83, "optB88-vdW": 0.8, "RPBE": 0.77, "range": "0.06 eV, 8% of their mean size (0.05 eV without RPBE)"}, "reaction_energy_eV": {"rev-vdW-DF2": -0.24, "r²SCAN+rVV10": -0.18, "optB88-vdW": -0.18, "RPBE": -0.19, "range": "0.06 eV, 30% of their mean size (0.06 eV without RPBE)", "signs": "agree"}, "rates": {"about": "By transition-state theory, at kT/h over the highest in free energy of the top and the two sides, with no tunnelling, diffusion or count of equivalent paths. Where two fragments meet, a constant is per site, and is to be multiplied by both coverages. The adsorbate's atoms vibrate harmonically on a rigid slab, with imaginary modes and those under 50 cm⁻¹ raised to that, which understates the entropy of what is loosely bound.", "°C": [200, 300, 400], "forward": {"rev-vdW-DF2_zero_point_change_to_the_top_eV": -0.09, "rev-vdW-DF2_prefactor_over_the_top_at_300_°C_per_s": "2.4e+13", "log10_rate_constant_per_s": {"rev-vdW-DF2": [6.0, 7.3, 8.3], "r²SCAN+rVV10": [5.4, 6.9, 7.9], "optB88-vdW": [5.7, 7.1, 8.1], "RPBE": [6.0, 7.4, 8.3], "range": [0.6, 0.5, 0.4], "range_without_RPBE": [0.6, 0.4, 0.4]}}, "backward": {"rev-vdW-DF2_zero_point_change_to_the_top_eV": -0.04, "rev-vdW-DF2_prefactor_over_the_top_at_300_°C_per_s": "9.1e+12", "log10_rate_constant_per_s": {"rev-vdW-DF2": [2.5, 4.3, 5.6], "r²SCAN+rVV10": [2.6, 4.4, 5.7], "optB88-vdW": [2.8, 4.6, 5.9], "RPBE": [3.1, 4.8, 6.1], "range": [0.6, 0.5, 0.5], "range_without_RPBE": [0.3, 0.3, 0.3]}}}, "in_rev-vdW-DF2": {"apart": {"Zr(CH3)Cp2*": "Zr to 2 Si; C to 1 Si and 1 Zr", "Zr(CH3)(Cp)*": "Zr to 3 Si and 3 Zr; C to 1 Zr; H to 1 Zr", "(Cp)*": "C to 1 Si; C to 1 Zr"}, "along_the_path": {"before": {"eV_against_the_top_on_the_structures_mesh": -0.22, "parting_Zr1–C12_Å": 2.72, "bonded": "Zr to 2 Si and 2 Zr; C to 1 Si and 1 Zr; C to 1 Si"}, "top": {"eV_against_the_top_on_the_structures_mesh": 0.0, "parting_Zr1–C12_Å": 3.46, "bonded": "Zr to 2 Si and 2 Zr; C to 1 Si and 1 Zr; C to 1 Si"}, "after": {"eV_against_the_top_on_the_structures_mesh": -0.73, "parting_Zr1–C12_Å": 5.14, "bonded": "Zr to 3 Si and 1 Zr; C to 1 Si and 1 Zr; H to 1 Zr; C to 1 Si"}}, "at_the_top": {"bonds_to_the_slab_Å": {"Zr1–Si(s)": [2.65, 2.66], "Zr1–Zr(s)": [3.15, 3.73], "C2–Si(s)": [1.99], "C2–Zr(s)": [2.77], "C14–Si(s)": [2.04]}, "own_bonds_Å": {"Zr1–C2": 2.64, "Zr1–H3": 2.26, "C6–C8": 1.38, "C8–C10": 1.43, "C10–C12": 1.38, "C6–C14": 1.48, "C12–C14": 1.48, "Zr1–C16": 2.51, "Zr1–C18": 2.48, "C16–C18": 1.42, "Zr1–C20": 2.47, "C18–C20": 1.43, "Zr1–C22": 2.52, "C20–C22": 1.42, "Zr1–C24": 2.54, "C16–C24": 1.42, "C22–C24": 1.42}, "bader_charge_e": -0.4, "bader_charges_e": {"Zr1": 1.44, "C2": -0.77, "C6": -0.11, "C8": -0.04, "C10": -0.04, "C12": -0.09, "C14": -0.48, "C16": -0.15, "C18": -0.17, "C20": -0.18, "C22": -0.15, "C24": -0.13}, "work_function_eV": {"clean": 4.93, "with_it": 3.95}, "d_band_centre_of_the_bonded_atoms_when_clean_eV": 1.29, "largest_move_of_a_slab_atom_Å": 0.25, "wavenumbers_cm-1": "48i 44 53 60 67 73 87 116 123 131 147 175 248 273 276 283 300 311 440 556 591 592 594 664 672 703 739 774 775 789 791 805 824 826 851 863 876 880 885 948 973 997 1000 1036 1047 1050 1052 1086 1109 1212 1243 1244 1264 1346 1348 1352 1370 1393 1412 1415 1416 1488 2693 2758 2890 2984 3086 3092 3114 3118 3127 3132 3134 3140 3148", "structure_Å": "Zr1 0.00 0.00 1.48; C2 1.97 1.70 1.03; H3 1.72 1.34 2.07; H4 1.63 2.75 1.04; H5 3.09 1.67 1.09; C6 4.90 -2.82 1.74; H7 5.91 -3.16 1.55; C8 3.88 -3.55 2.33; H9 3.92 -4.60 2.60; C10 2.77 -2.67 2.57; H11 1.83 -2.97 3.04; C12 3.09 -1.42 2.11; H13 2.52 -0.50 2.28; C14 4.43 -1.44 1.50; H15 5.11 -0.61 1.70; C16 -1.79 0.81 3.05; H17 -2.49 1.57 2.70; C18 -0.53 1.05 3.66; H19 -0.11 2.03 3.88; C20 0.07 -0.21 3.95; H21 1.03 -0.37 4.43; C22 -0.83 -1.23 3.52; H23 -0.68 -2.30 3.61; C24 -1.97 -0.60 2.96; H25 -2.84 -1.10 2.55; Zr(s) -1.31 0.56 -1.32; Zr(s) 1.49 -1.96 -1.31; Si(s) 1.40 0.79 -0.64; Si(s) -1.01 -2.03 0.11; Zr(s) 3.27 2.84 -1.13; Si(s) 4.16 -1.70 -0.51"}}, "notes": ["Whatever has over nine atoms other than H is in a wider cell than the rest. Each energy is taken against its own cell's clean slab.", "Past the top further bonds part, to give Zr(Cp)* + (Cp)* + CH3*, so the path doesn't end at the equation's products, and any backward rate follows only from detailed balance."], "run_times": ["a search for a fragment's poses with the learned potential PET-MAD (115 atoms): 1,042 s on 16 vCPUs (AMD EPYC).", "a search for a step's saddles with the learned potential PET-MAD (115 atoms): 2,901 s on 16 vCPUs (AMD EPYC).", "rev-vdW-DF2 search for a saddle and its ends in our DFT code, with the learned potential PET-MAD choosing the steps, 2 runs (115 atoms): 2,040 to 2,628 s each on 16 vCPUs (AMD EPYC, Intel Xeon).", "rev-vdW-DF2 relaxation of a slab in our DFT code (90 atoms): 52 s on 16 vCPUs (AMD EPYC).", "rev-vdW-DF2 single point on a slab in our DFT code, with a search for lower electronic states, 3 runs (90 to 115 atoms): 38 to 580 s each on 16 vCPUs (AMD EPYC, Intel Xeon).", "r²SCAN+rVV10 single point on a slab in our DFT code, with a search for lower electronic states, 2 runs (90 to 115 atoms): 129 to 177 s each on 16 vCPUs (AMD EPYC).", "optB88-vdW single point on a slab in our DFT code, with a search for lower electronic states, 2 runs (90 to 115 atoms): 42 to 125 s each on 16 vCPUs (Intel Xeon).", "RPBE single point on a slab in our DFT code, with a search for lower electronic states, 2 runs (90 to 115 atoms): 38 to 39 s each on 16 vCPUs (AMD EPYC).", "searches for saddles and their ends with a learned potential, and not DFT (115 atoms): 25 s on one shared H100.", "rev-vdW-DF2 force constants of an adsorbate by finite differences in our DFT code, 5 runs (115 atoms): 644 to 780 s each on 16 vCPUs (AMD EPYC)."]}